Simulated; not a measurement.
{"material": "amorphous Si₇₂H₂₈ at 2.260 g/cm³", "nominal_atomic_percent": {"H": 28.0, "Si": 72.0}, "how_its_cells_were_made": "Learned potentials (NEPs) cooled 6 melts of about 122 atoms (starting temperature 1700 to 2100 K) at 16 to 270 K/ps, at the stated density. Of several coolings of each, the amorphous one of lowest energy was annealed by the learned potential PET-MAD. The amorphous ones were 5 from NEP89 and 1 from the NEP fitted to PBEsol. VASP, in r²SCAN+rVV10 without spin, then relaxed each glass's atoms at 0 K. Springs hindered gas molecules from forming while it was hot. The density is an input. So fast a quench leaves far more dangling bonds than a real film has, and the composition may really crystallise or unmix.", "cell": "Number 6 of 6. One cell's values scatter about the glass's.", "atoms_in_the_cell": {"H": 34, "Si": 87}, "structure": {"method": "A learned potential's quench, last relaxed in r²SCAN+rVV10 by our DFT code.", "cubic_cell_side_angstrom": 12.21, "positions_angstrom": {"H": [[12.07, 3.09, 3.49], [6.45, 9.13, 10.48], [2.06, 11.53, 0.9], [5.98, 12.03, 0.04], [3.67, 2.42, 0.83], [8.38, 11.06, 9.4], [2.41, 1.13, 11.48], [7.15, 0.96, 10.96], [3.73, 11.38, 11.87], [4.93, 10.66, 10.05], [9.39, 0.78, 9.53], [8.92, 2.56, 11.12], [5.92, 9.26, 2.26], [11.53, 0.01, 8.82], [0.5, 0.91, 2.81], [11.16, 2.4, 11.59], [0.84, 1.45, 0.52], [10.52, 10.25, 9.77], [4.92, 8.84, 11.77], [3.6, 9.47, 2.38], [7.24, 0.73, 8.45], [3.01, 11.96, 6.75], [5.27, 0.57, 9.84], [11.21, 0.06, 10.79], [7.19, 10.96, 11.38], [4.5, 11.73, 7.98], [5.87, 6.85, 10.28], [8.87, 9.42, 10.63], [7.81, 0.23, 0.77], [1.95, 11.37, 10.16], [4.21, 4.02, 2.29], [10.62, 8.14, 9.93], [1.76, 0.47, 8.59], [10.01, 0.83, 0.48]], "Si": [[11.62, 6.58, 2.35], [11.08, 3.57, 9.69], [4.48, 8.8, 7.52], [6.42, 2.18, 2.61], [8.16, 10.38, 3.1], [10.4, 11.01, 3.16], [10.61, 8.19, 0.94], [7.8, 0.36, 2.25], [4.69, 11.78, 0.71], [2.83, 2.25, 10.61], [0.36, 0.48, 6.04], [3.25, 4.24, 11.62], [4.86, 10.29, 2.46], [8.7, 5.21, 8.59], [1.85, 11.01, 6.85], [1.4, 10.31, 1.45], [2.71, 7.48, 4.7], [9.93, 8.01, 7.39], [6.96, 7.44, 5.26], [9.63, 5.11, 10.79], [3.71, 8.16, 11.26], [9.23, 4.71, 4.56], [7.44, 2.4, 11.15], [6.24, 3.45, 9.51], [5.89, 5.85, 3.92], [4.89, 1.05, 5.37], [1.52, 10.43, 9.08], [10.54, 1.49, 6.57], [6.17, 7.21, 7.45], [0.82, 4.45, 5.71], [12.13, 2.62, 0.49], [2.86, 8.57, 9.15], [8.73, 0.92, 5.29], [11.46, 10.74, 8.74], [6.85, 3.49, 0.81], [0.61, 6.77, 5.52], [3.68, 6.04, 10.24], [7.07, 3.84, 4.19], [7.01, 9.78, 5.0], [4.82, 4.56, 1.04], [10.34, 11.83, 11.9], [2.38, 4.0, 4.05], [7.21, 7.17, 0.67], [1.61, 10.33, 3.8], [8.45, 5.15, 0.65], [4.0, 4.33, 7.06], [4.98, 10.92, 4.73], [5.27, 5.4, 8.65], [9.77, 1.01, 3.2], [3.22, 9.57, 5.55], [1.95, 8.24, 0.5], [6.92, 2.3, 5.85], [1.09, 3.08, 9.33], [11.97, 6.91, 7.68], [3.9, 5.47, 5.04], [5.23, 6.65, 1.82], [4.28, 1.54, 1.86], [1.85, 4.68, 7.87], [1.57, 1.61, 7.63], [10.87, 3.67, 5.87], [3.81, 1.99, 7.18], [8.46, 8.95, 1.35], [8.52, 10.39, 11.7], [8.44, 11.04, 6.3], [11.68, 9.86, 4.66], [1.54, 6.68, 9.19], [1.52, 5.41, 2.34], [0.67, 6.66, 11.4], [9.73, 1.95, 8.69], [7.44, 11.47, 8.34], [7.82, 3.11, 7.91], [1.14, 4.61, 0.24], [11.0, 2.86, 2.48], [7.0, 7.77, 10.65], [3.2, 1.79, 3.87], [11.38, 10.38, 1.14], [9.22, 6.9, 5.42], [4.66, 1.8, 9.32], [2.97, 7.21, 2.34], [10.68, 7.2, 11.08], [10.83, 4.91, 7.81], [11.09, 7.67, 4.28], [1.34, 0.43, 3.95], [5.3, 10.65, 8.61], [9.98, 4.94, 2.38], [10.54, 10.13, 6.7], [8.11, 7.44, 8.67]]}}, "density": {"method": "It's an input.", "g_per_cm3": 2.26}, "pressure": {"method": "The static pressure at that density, in r²SCAN+rVV10 by our DFT code.", "known_error": "It was within 1.5 GPa of VASP's in 19 films. It depends on the quench, and isn't a prediction of a deposited film's stress.", "gpa": 5.8}, "thermal_conductivity": {"method": "Calculated by the harmonic theory of Allen and Feldman, in r²SCAN+rVV10 without spin, by our plane-wave PAW DFT code. That relaxed the cell's atoms again at its volume, to 0.003 eV/Å, and found its force constants by perturbation theory, at 500 eV and the k-point (¼, ¼, ¼). They were interpolated to 4×4×4 wavevectors. The long-ranged forces of the Born charges are left out in this cell, where the filled and empty levels at that k-point, which may be a defect's, lie within 0.5 eV, and the levels there are smeared by 0.05 eV. A mode's diffusivity sums its couplings to the others by the heat flux, and we gave that sum's delta function a Gaussian's standard deviation of 1.2 meV, which is four spacings of the lower half of the modes. The modes have Bose–Einstein statistics, and the structure is frozen at every temperature. Anharmonicity, the long free paths of sound waves, any electrons' heat and a film's interfaces are left out.", "known_error": "It failed its check, and can read far too low. For 17 films of silicon nitride, silicon and carbon at room temperature, it gave a median 0.7 of the measured value, and 0.4 to 1.0 for eight in ten. It told them apart no better than one constant does. Hydrogenated silicon came out at a third of the measured value, and a bulk diamond-like carbon at under a tenth. Three carbon films read 0.8 to 1.5 at room temperature, and 0.4 to 0.9 at 100 K.", "cautions": ["Some of these results are doubtful; see the notes after them."], "at_300_k_w_per_m_k": 0.625, "along_x_y_and_z_at_300_k_w_per_m_k": [0.7, 0.588, 0.589], "by_temperature_w_per_m_k": {"100 K": 0.377, "150 K": 0.488, "200 K": 0.555, "250 K": 0.598, "300 K": 0.625, "400 K": 0.657, "500 K": 0.674, "600 K": 0.684}, "notes_on_the_results": {"cautions": ["In this cell, halving or doubling the Gaussian changes the value at 100 K by 12%."]}}, "run_times": ["r²SCAN+rVV10 relaxation, perturbation theory and Allen–Feldman sums in our DFT code (121 atoms): 1,232 s on 16 vCPUs (AMD EPYC)."]}